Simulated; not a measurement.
{"formula": "ZrRu5Ga4", "space_group": "P4/mmm", "property": "Mössbauer parameters", "of": {"nucleus": "99Ru"}, "method": {"name": "r²SCAN", "program": "dft", "known_error": "In our tests its isomer shifts missed 11 measured ones by 0.06 mm/s on average, of a range of 1.9."}, "notes": ["The parameters are for atoms at rest. Velocities are for the γ ray of 89.4 keV. The coupling is eQVzz, for the excited level's tabulated quadrupole moment Q of +231 mb (Stone, IAEA, INDC(NDS)-0833, 2021). A site's number counts its element's sites in the structure's order.", "The hyperfine field rests on the calculated magnetic order, leaves out its orbital and dipolar parts, which can be as large, and isn't given as a value. In our tests on two oxides, with parallel spins, it was 0.9 and 2.9 times the measured one.", "The isomer shift is against Ru metal, from the density at the nucleus by a straight line that is fitted to the measured shifts of 11 sites. Four of those are complex ions, which we calculated in salts of our own choice. We haven't compared this nucleus's calculated couplings with measured ones.", "The gradients are those of the magnetic state, whose order, uneven filling of the orbitals or slight distortion can give a site a gradient or an asymmetry that the structure's symmetry forbids."], "caution": "The crystal's structure or ground state is in some doubt; see the notes after the results.", "structure": {"cell": {"a": 3.089, "c": 14.969}, "sites": [["Zr", "1a", 0, 0, 0], ["Ru", "1d", 0.5, 0.5, 0.5], ["Ru", "2h", 0.5, 0.5, 0.1105], ["Ru", "2h", 0.5, 0.5, 0.3048], ["Ga", "2g", 0, 0, 0.2076], ["Ga", "2g", 0, 0, 0.402]], "relaxed_in": "r²SCAN", "starting_structure": "a calculated one from the Alexandria database"}, "values": {"sites": {"Ru1": {"isomer_shift_mm_per_s": -0.62, "quadrupole_coupling_mm_per_s": -0.2, "Vzz_1e21_V_per_m2": -2.6, "asymmetry": 0, "Vzz_axis": "along c (towards a neighbouring Ru)", "contact_hyperfine_field_T": null}, "Ru2": {"isomer_shift_mm_per_s": -0.34, "quadrupole_coupling_mm_per_s": -0.02, "Vzz_1e21_V_per_m2": -0.25, "asymmetry": 0, "Vzz_axis": "along c (towards a neighbouring Ru)", "contact_hyperfine_field_T": null}, "Ru3": {"isomer_shift_mm_per_s": -0.6, "quadrupole_coupling_mm_per_s": -0.2, "Vzz_1e21_V_per_m2": -2.53, "asymmetry": 0, "Vzz_axis": "along c (towards a neighbouring Ru)", "contact_hyperfine_field_T": null}}, "mean_isomer_shift_mm_per_s": -0.5}, "ground_state": {"method": "r²SCAN", "program": "dft", "energy_above_hull_meV_per_atom": 73, "magnetic_order": "ferromagnetic", "kind_of_order_is_decided_in_this_method": false}, "notes_on_the_results": {"notes": ["At Ru1 the calculation gives a contact hyperfine field of −7.0 T, counted as positive along the crystal's net spin moment.", "At Ru2 the calculation gives a contact hyperfine field of −0.5 T, counted as positive along the crystal's net spin moment.", "At Ru3 the calculation gives a contact hyperfine field of −3.9 T, counted as positive along the crystal's net spin moment.", "By Löwdin's projections, Ru1's d orbitals hold 7.50 electrons, and dxy + dx²−y² − (dxz + dyz)/2 − dz² is 0.00, with z along the axis of Vzz; Ru2's d orbitals hold 7.49 electrons, and dxy + dx²−y² − (dxz + dyz)/2 − dz² is −0.02, with z along the axis of Vzz; Ru3's d orbitals hold 7.51 electrons, and dxy + dx²−y² − (dxz + dyz)/2 − dz² is +0.02, with z along the axis of Vzz. These counts move charge from anions to cations, so they compare only between sites with like neighbours, and to about 0.03 electron. A positive imbalance makes Vzz more positive, but uneven p orbitals, which aren't counted, often outweigh it.", "The remaining notes are on the crystal's structure and ground state.", "The magnetic order is undecided, since the lowest states are too close to rank with confidence. DFT often gives a metal weak moments that the real one lacks, so this one's may not be real.", "The ground state leaves out spin–orbit coupling, which is strong on Ru, and can change or remove the moments, and with them the order and any gap."]}, "run_times": {"this_property": ["r²SCAN single point with electric field gradients, 2 runs (10 atoms, spin-polarised): 72 s (1,350 k-points) and 1.9 min (2,704 k-points) on 16 vCPUs (Intel Xeon).", "r²SCAN single point (10 atoms, 676 k-points, spin-polarised): 43 s on 16 vCPUs (Intel Xeon).", "Together these used 60 vCPU-minutes."]}}